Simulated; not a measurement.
{"formula": "TlNi2S3", "space_group": "R-3m", "property": "band gap", "method": {"name": "HSE06, without phonons or spin–orbit coupling, but for the values that name the coupling", "program": "dft", "known_error": "In our tests on eight compounds of Cr, Fe, Co or Ni without moments, HSE06's gap was always wider than the measured one, by 0.5 to 2.3 eV, about as much as it lay above plain r²SCAN's."}, "notes": ["HSE06's band edges were sought on its k-mesh, at points where the ground state's bands lie at or near their edges, and where its own levels pointed to a narrower gap. So a place that symmetry doesn't fix is usually taken from those bands, and is only rough.", "The change that spin–orbit coupling makes to the gap is from HSE06 made self-consistent with it.", "Coordinates of k are in the reciprocal axes of the conventional cell."], "values": {"band_gap_eV": 1.25, "gap_type": "indirect", "valence_top_at": "near k = (0.38, 0.17, 0.28)", "conduction_bottom_at": "zone-boundary point k = (0, 0.5, 1)", "least_direct_gap_eV": 1.35, "least_direct_gap_at": "zone-boundary point k = (0, 0.5, 1)", "band_gap_with_spin_orbit_eV": 1.25, "least_direct_gap_with_spin_orbit_eV": 1.34}, "structure": {"cell": {"a": 6.621, "c": 18.527}, "sites": [["Tl", "6c", 0, 0, 0.2068], ["Ni", "3a", 0, 0, 0], ["Ni", "9e", 0.5, 0, 0], ["S", "18h", 0.1628, 0.8372, 0.606]], "relaxed_in": "r²SCAN", "starting_structure": "a calculated one from the Alexandria database"}, "ground_state": {"method": "r²SCAN", "program": "dft", "energy_above_hull_meV_per_atom": 0, "band_gap_eV": 0.63, "band_gap_with_spin_orbit_eV": 0.62, "magnetic_order": "none"}, "run_times": {"this_property": ["HSE06 single point with band energies, 2 runs (12 atoms): 10 s (16 k-points, bands at 2 k-points) and 44 s (4×4×4 k-mesh, bands at 4 k-points) on 16 vCPUs (Intel Xeon).", "HSE06+SOC single point with band energies (12 atoms, 16 k-points, bands at 2 k-points): 2.0 min on 16 vCPUs (Intel Xeon).", "Together these used 47 vCPU-minutes."]}}